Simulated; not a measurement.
{"formula": "MnPt5", "space_group": "C2/m", "property": "altermagnetism and spin splitting", "method": {"name": "r²SCAN", "program": "dft", "known_error": "Its classing of a given order agreed with a second analysis for all 137 antiferromagnets in our tests, so it is as sure as the calculated order and structure."}, "notes": ["The values leave out spin–orbit coupling.", "The remaining notes are on the crystal's structure and ground state.", "A non-collinear magnetic order, of which none was calculated, may be lower.", "r²SCAN can give a metal moments that are too large, or that the real one lacks, and can choose the wrong order."], "caution": "The crystal's structure or ground state is in some doubt; see the notes after the results.", "structure": {"cell": {"a": 4.793, "b": 8.395, "c": 4.792, "beta": 109.63}, "sites": [["Mn", "2a", 0, 0, 0], ["Pt", "2d", 0, 0.5, 0.5], ["Pt", "4g", 0, 0.3351, 0], ["Pt", "4h", 0, 0.1659, 0.5]], "relaxed_in": "r²SCAN", "starting_structure": "a calculated one from the Alexandria database"}, "values": {"is_altermagnet": false, "largest_spin_moment_within_a_sphere_μB": 4.09}, "ground_state": {"method": "r²SCAN", "program": "dft", "energy_above_hull_meV_per_atom": 42, "magnetic_order": "antiferromagnetic"}, "notes_on_the_results": {"notes": ["In the calculated order, spins are opposed in 3/4 of the Mn–Mn pairs at 4.79 Å and in half at 4.83 Å. The real crystal's pattern can be another.", "It isn't an altermagnet, since a translation takes one spin's atoms to the other's, which makes the two spins' bands the same at every k-point. None of the orders that were searched is one.", "The remaining notes are on the crystal's structure and ground state.", "The crystal lies 42 meV per atom above another structure of this formula, one from Alexandria in space group Cmmm.", "In its magnetic order, a distortion shifts atoms by up to 0.02 Å, which is averaged out in the structure that is given."]}}